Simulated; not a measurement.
{"formula": "ScAl3", "space_group": "I4/mmm", "property": "electric field gradients and quadrupole couplings", "method": {"name": "r²SCAN", "program": "dft", "known_error": "In our tests on 74 crystals, 83 quadrupole couplings of various elements lay typically 10% from the measured ones, and within 25% four times in five, though small ones can be far off."}, "notes": ["The gradients are for atoms at rest. Vzz is the tensor's principal value of largest size. A coupling is the size of eQVzz/h, for the isotope's tabulated quadrupole moment Q (Stone, IAEA, INDC(NDS)-0833, 2021). A site's number counts its element's sites in the structure's order."], "caution": "Some of these results are doubtful; see the notes after them.", "structure": {"cell": {"a": 4.004, "c": 8.767}, "sites": [["Sc", "2a", 0, 0, 0], ["Al", "2b", 0, 0, 0.5], ["Al", "4d", 0, 0.5, 0.25]], "relaxed_in": "r²SCAN", "starting_structure": "a calculated one from the Alexandria database"}, "values": {"sites": {"Sc": {"Vzz_1e21_V_per_m2": -1.01, "asymmetry": 0.0, "isotope": "45Sc", "quadrupole_coupling_size_MHz": 5.38, "highest_NQR_line_MHz": 1.15}, "Al1": {"Vzz_1e21_V_per_m2": 2.73, "asymmetry": 0.0, "Vzz_axis": "along c", "isotope": "27Al", "quadrupole_coupling_size_MHz": 9.66, "highest_NQR_line_MHz": 2.9}, "Al2": {"Vzz_1e21_V_per_m2": -0.99, "asymmetry": 0.0, "Vzz_axis": "along c", "isotope": "27Al", "quadrupole_coupling_size_MHz": 3.52, "highest_NQR_line_MHz": 1.06}}}, "ground_state": {"method": "r²SCAN", "program": "dft", "energy_above_hull_meV_per_atom": 105, "magnetic_order": "none"}, "notes_on_the_results": {"notes": ["By Löwdin's projections, Al1's p orbital along the axis of Vzz holds 0.56 electrons, and the two across it 0.76 each on average; Al2's p orbital along the axis of Vzz holds 0.84 electrons, and the two across it 0.72 each on average. These counts move charge from anions to cations, so they compare only between sites with like neighbours, and to about 0.03 electron. In our tests an imbalance of under 0.2 electron followed the gradient poorly.", "At Sc, a coarser mesh of k-points may change the gradient by up to a quarter, or by 0.04 × 10²¹ V/m² where it is small.", "The remaining notes are on the crystal's structure and ground state.", "The crystal lies 105 meV per atom above another structure of this formula, one from the Materials Project in space group Pm-3m."]}, "run_times": {"this_property": ["r²SCAN single point with electric field gradients (4 atoms, 16,000 k-points): 8 s on 16 vCPUs (AMD EPYC).", "r²SCAN single point with electric field gradients (4 atoms, 6,400 k-points): 11 s on 4 vCPUs (AMD EPYC).", "r²SCAN single point (4 atoms, 3,200 k-points): 9 s on 4 vCPUs (AMD EPYC).", "Together these used 3.5 vCPU-minutes."]}}